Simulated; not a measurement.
{"formula": "MnIr3", "space_group": "P6_3/mmc", "property": "orbital make-up of the electronic states", "method": {"name": "r²SCAN, with Löwdin's projections of the states", "program": "our DFT code", "known_error": "In our tests on 61 crystals, our DFT code and VASP agreed within 0.05 eV on a centre and 1 point on a share nine times in ten, but another choice of orbitals often changes a share by 10 to 60% of itself, and typically moves a centre by 0.1 eV, or by 0.3 for an early metal's d and 0.7 for a metal's p."}, "notes": ["Our DFT code projects the states on free atoms' orbitals, made orthogonal by Löwdin's method, and our own script averages over energy, so counts and shares are approximate.", "A shell's centre is the mean energy of the middle 80% of its filled states, over all its element's atoms, and its marks are the means around their 10% and 90% points. Its count includes its share of the bonds, so a formally empty shell has one too.", "Energies are from the Fermi level, and states are counted down to −12 eV. A shell may have gaps between its marks, so its centre is a mean and needn't be a level. Weight in a distant band can pull a mark far out, and the centre too.", "Densities of states are of both spins, and are converged to about 5%, except beside narrow peaks and in dips. Those at the Fermi level are averaged over about 0.1 eV, so beside a steep edge they take in its tail.", "The rest of the states lies in shells that aren't named, such as most elements' outer s, or in no orbital, as between the atoms. Most metals' empty p shells aren't projected on, so their neighbours' counts and shares take in part of that weight.", "These states are calculated without spin–orbit coupling, which would split Ir 5d.", "The remaining notes are on the crystal's structure and ground state.", "r²SCAN can give a metal moments that are too large, or that the real one lacks, and can choose the wrong order."], "caution": "The crystal's structure or ground state is in some doubt; see the notes after the results.", "structure": {"cell": {"a": 5.441, "c": 4.333}, "sites": [["Mn", "2c", "1/3", "2/3", 0.25], ["Ir", "6h", 0.8317, 0.6634, 0.25]], "relaxed_in": "r²SCAN", "starting_structure": "a calculated one from the Materials Project"}, "values": {"filled_shells": {"Mn 3d": {"electrons_per_atom": 5.6, "centre_eV": -2.84, "lower_mark_eV": -5.6, "upper_mark_eV": -0.8}, "Ir 5d": {"electrons_per_atom": 7.9, "centre_eV": -3.7, "lower_mark_eV": -6.4, "upper_mark_eV": -0.8}}, "states_at_the_fermi_level_per_eV_per_atom": 0.95, "mean_states_per_eV_per_atom_in_ranges_from_the_fermi_level": {"−1.5 to 0 eV": 0.98, "−0.3 to 0 eV": 0.94, "0 to 0.3 eV": 0.83, "0 to 1.5 eV": 0.79}, "shares_at_the_fermi_level_percent": {"Ir 5d": 74, "Mn 3d": 18, "the rest": 8}, "states_at_the_fermi_level_per_eV_per_atom_of_its_element": {"Mn 3d": 0.69, "Ir 5d": 0.94}}, "ground_state": {"method": "r²SCAN", "program": "our DFT code", "energy_above_hull_meV_per_atom": 54, "magnetic_order": "antiferromagnetic"}, "notes_on_the_results": {"notes": ["Within 1.5 eV of the Fermi level the density of states, per eV and atom and averaged over about 0.1 eV, is highest (1.14) at −0.80 eV. Within 1.5 eV of the Fermi level it is lowest (0.60) at the upper end of that range.", "The remaining notes are on the crystal's structure and ground state.", "Another structure of this formula, one built by analogy with a form of FeIr₃, in space group I4/mmm, lies 38 meV per atom below the crystal.", "In its magnetic order, a distortion shifts atoms by up to 0.03 Å, which is averaged out in the structure that is given."]}, "run_times": {"this_property": ["Our DFT code, r²SCAN single point with density of states (32 atoms, 128 k-points, 630-point k-mesh for the density of states, spin-polarised): 5.9 min on 16 vCPUs (AMD EPYC)."]}}